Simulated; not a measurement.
{"formula": "Ra2SeS", "space_group": "R-3m", "property": "spin–orbit splittings at the band edges", "method": {"name": "r²SCAN with spin–orbit coupling", "program": "dft", "known_error": "In our tests on 11 semiconductors with no atom heavier than tellurium, r²SCAN's split-off energies were typically 5% under the measured ones (in Carrier and Wei, arXiv:cond-mat/0403409), while its gaps are usually too narrow, and its spin splittings have had only one test against measurement (Sakano et al., arXiv:1205.3005)."}, "notes": ["The bands, and so the gap, were made self-consistent with spin–orbit coupling, with no atom moved.", "The crystal has an inversion, which with time reversal keeps every level twofold, so no band's spins are split.", "Coordinates of k are in the reciprocal axes of the conventional cell.", "The remaining notes are on the crystal's structure and ground state.", "Nearly all the compounds of Ra from which the hull is built are copies of like elements' compounds, so a missing competing phase is likelier than usual.", "The gap in r²SCAN+rVV10 is typically 20 to 30% too narrow, by our tests.", "With spin–orbit coupling a gap in r²SCAN+rVV10 is usually too narrow, so it needn't be nearer the real one than the gap without."], "values": {"r²SCAN_gap_without_the_coupling_eV": 2.64, "r²SCAN_gap_with_the_coupling_eV": 2.47, "valence_top_at": "zone-boundary point k = (0, 0.5, 1)", "conduction_bottom_at": "zone-boundary point k = (0, 0.5, 1)", "valence_split_off_energy_eV": 0.4, "valence_spin_splitting_meV": 0, "valence_spin_splitting_coefficient_α_eV_Å": 0, "conduction_spin_splitting_meV": 0, "conduction_spin_splitting_coefficient_α_eV_Å": 0}, "structure": {"cell": {"a": 4.732, "c": 23.197}, "sites": [["Ra", "6c", 0, 0, 0.2473], ["Se", "3a", 0, 0, 0], ["S", "3b", 0, 0, 0.5]], "relaxed_in": "r²SCAN+rVV10", "starting_structure": "a guess, made by putting other elements into another crystal's structure, with its cell estimated from like compounds, by learned potentials and a fit to DFT's volumes"}, "ground_state": {"method": "r²SCAN+rVV10", "program": "dft", "energy_above_hull_meV_per_atom": 4, "magnetic_order": "none"}, "notes_on_the_results": {"notes": ["Without the coupling, the valence edge at Γ has three levels within 45 meV. With it, the second pair of levels there lies 36 meV lower than the first, and the third 420 meV lower. That fits one threefold level which the crystal field has split, with a split-off energy of 400 meV, though the levels' orbitals weren't examined.", "Without the coupling, the conduction edge isn't a threefold level that lies clear of the other bands, so it gets no split-off energy."]}, "run_times": {"this_property": ["r²SCAN single point, 2 runs (4 atoms): 6 s (64 k-points) and 10 s (256 k-points) on 4 vCPUs (Intel Xeon).", "r²SCAN single point with band energies, 2 runs (4 atoms, 64 k-points): 6 s (bands at 9 k-points) and 11 s (bands at 48 k-points) on 4 vCPUs (Intel Xeon).", "r²SCAN+SOC single point with band energies (4 atoms, 64 k-points, with a search for the band edges over many further k-points): 47 s on 16 vCPUs (AMD EPYC).", "Together these used 15 vCPU-minutes."]}}